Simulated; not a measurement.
{"formula": "Lu2FeB6", "space_group": "Pbam", "property": "plasma frequency and Fermi velocity", "method": {"name": "r²SCAN", "program": "The DFT code and BoltzTraP2 26.3.1", "known_error": "In our tests on 28 metals, its plasma frequencies missed the measured ones by 13% in the median and were mostly too high, most of all in the magnets Fe and FeSn, at 1.7 and 2.6 times the measured."}, "notes": ["BoltzTraP2 interpolated the bands from 750 irreducible k-points. The sums over the Fermi surface are at 300 K, without spin–orbit coupling. The plasma frequency is Drude's, unscreened. All electrons are taken to have one mean free path λ, which isn't calculated. Correlations that make electrons heavier are left out."], "structure": {"cell": {"a": 8.943, "b": 11.285, "c": 3.447}, "sites": [["Lu", "4g", 0.0569, 0.129, 0], ["Lu", "4g", 0.1774, 0.4148, 0], ["Fe", "4g", 0.1385, 0.6796, 0], ["B", "4h", 0.0159, 0.2882, 0.5], ["B", "4h", 0.0538, 0.5674, 0.5], ["B", "4h", 0.1073, 0.9706, 0.5], ["B", "4h", 0.1318, 0.8146, 0.5], ["B", "4h", 0.2094, 0.2345, 0.5], ["B", "4h", 0.2528, 0.0813, 0.5]], "relaxed_in": "r²SCAN", "starting_structure": "a measured one from the Crystallography Open Database"}, "values": {"plasma_frequency_eV": 1.83, "rms_fermi_velocity_1e5_m_per_s": 3.04, "resistivity_times_mean_free_path_1e-16_ohm_m2": 48.4, "lowest_plasma_frequency_eV": 1.54, "highest_plasma_frequency_eV": 2.0, "resistivity_times_mean_free_path_along_best_axis_1e-16_ohm_m2": 41.1, "resistivity_times_mean_free_path_along_worst_axis_1e-16_ohm_m2": 64.5}, "ground_state": {"method": "r²SCAN", "program": "dft", "energy_above_hull_meV_per_atom": 0, "magnetic_order": "none"}, "notes_on_the_results": {"notes": ["The plasma frequency is 2.00 eV along a, 1.90 along b and 1.54 along c, with a root mean square of 1.83. On their own k-mesh, these sums have 0.13 states per eV and atom at the Fermi level.", "The resistivity times λ is 41.1 × 10⁻¹⁶ Ω m² along a, 45.2 along b and 64.5 along c, with a harmonic mean of 48.4."]}, "run_times": {"this_property": ["r²SCAN single point with band energies, 8 runs (36 atoms, 144 k-points): from 18 s (bands at 126 k-points) to 1.8 min (bands at 320 k-points) on 16 vCPUs, summing to 9.3 min.", "BoltzTraP2, band interpolation and Boltzmann transport, 4 runs (36 atoms, 7 bands): from 2 s (50 irreducible k-points) to 5 s (750 irreducible k-points) on 4 vCPUs (Intel Xeon), summing to 11 s.", "Together these used 2.5 vCPU-hours."]}}